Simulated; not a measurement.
{"formula": "K2HI2O6Cl", "space_group": "Pca2_1", "property": "elastic stiffness", "method": {"name": "r²SCAN, from the stresses under strains of about 1% with the atoms relaxed, at 0 K", "program": "dft", "known_error": "In our tests of r²SCAN on semiconductors and insulators without moments, the bulk modulus was typically 6% from the measured one (167 crystals), and the shear modulus 4%, mostly too high (57)."}, "notes": ["The constants are the independent ones, in Voigt's notation, with x along a and y in the plane of a and b.", "The first three moduli are a polycrystal's, as Hill's means of Reuss's and Voigt's bounds, and they give the sound speeds and the Debye temperature. The hydrostatic bulk modulus is a single crystal's, in the limit of zero pressure. The minimum conductivity is Cahill's estimate of what vibrations alone would carry in the same solid fully disordered, at high temperature, and isn't the crystal's.", "An elastically stable crystal can still have unstable vibrations.", "The values leave out spin–orbit coupling.", "The remaining notes are on the crystal's structure and ground state.", "The gap in r²SCAN is typically 20 to 30% too narrow, by our tests."], "structure": {"cell": {"a": 15.07, "b": 6.55, "c": 8.596}, "sites": [["K", "4a", 0.0169, 0.0226, 0], ["K", "4a", 0.2331, 0.5604, 0.0103], ["H", "4a", 0.1034, 0.2858, 0.7366], ["I", "4a", 0.0359, 0.4996, 0.2647], ["I", "4a", 0.2178, 0.0622, 0.2721], ["Cl", "4a", 0.1246, 0.7783, 0.7276], ["O", "4a", 0.038, 0.2623, 0.7255], ["O", "4a", 0.0559, 0.4438, 0.0632], ["O", "4a", 0.1137, 0.1876, 0.3321], ["O", "4a", 0.1299, 0.6595, 0.3057], ["O", "4a", 0.1939, 0.0139, 0.0702], ["O", "4a", 0.2135, 0.2882, 0.7545]], "relaxed_in": "r²SCAN", "starting_structure": "a calculated one from the Materials Project"}, "values": {"bulk_modulus_GPa": 25.8, "shear_modulus_GPa": 15.3, "young_modulus_GPa": 38.3, "poisson_ratio": 0.25, "elastically_stable": true, "elastic_constants_GPa": {"C11": 67.1, "C12": 18.0, "C13": 15.3, "C22": 38.0, "C23": 15.7, "C33": 37.0, "C44": 14.5, "C55": 14.4, "C66": 18.9}, "density_g_per_cm3": 3.64, "hydrostatic_bulk_modulus_GPa": 24.9, "bulk_modulus_bounds_GPa": [24.9, 26.7], "shear_modulus_bounds_GPa": [14.8, 15.8], "universal_anisotropy_index": 0.39, "bulk_over_shear_modulus": 1.69, "young_moduli_along_x_y_z_GPa": [56.5, 29.2, 29.5], "linear_compressibilities_along_x_y_z_per_TPa": [6.63, 15.9, 17.5], "longitudinal_sound_speed_km_per_s": 3.56, "transverse_sound_speed_km_per_s": 2.05, "mean_sound_speed_km_per_s": 2.28, "debye_temperature_K": 260, "minimum_lattice_thermal_conductivity_W_per_m_K": 0.63}, "ground_state": {"method": "r²SCAN", "program": "dft", "energy_above_hull_meV_per_atom": 0, "magnetic_order": "none"}, "run_times": {"this_property": ["r²SCAN relaxation in a fixed cell for the elastic constants, 7 runs (48 atoms, 24 k-points): from 38 s (5 steps) to 1.8 min (8 steps) on 16 vCPUs, summing to 9.8 min."]}}